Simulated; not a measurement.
{"formula": "PdAuF4", "space_group": "C2/c", "property": "altermagnetism and spin splitting", "method": {"name": "r²SCAN", "program": "dft", "known_error": "Its classing of a given order agreed with a second analysis for all 137 antiferromagnets in our tests, so it is as sure as the calculated order and structure."}, "notes": ["These values belong to the calculated collinear order, which may well not be the real one, and another order would have others.", "The values leave out spin–orbit coupling.", "The remaining notes are on the crystal's structure and ground state.", "Without a U, r²SCAN can turn an insulating oxide or halide with moments into a metal.", "r²SCAN can give a metal moments that are too large, or that the real one lacks, and can choose the wrong order."], "values": {"is_altermagnet": false, "largest_spin_moment_within_a_sphere_μB": 0.83}, "structure": {"cell": {"a": 7.008, "b": 12.857, "c": 5.419, "beta": 128.07}, "sites": [["Pd", "4e", 0, 0.3109, 0.25], ["Au", "4a", 0, 0, 0], ["F", "8f", 0.1842, 0.4237, 0.2124], ["F", "8f", 0.1992, 0.1993, 0.249]], "relaxed_in": "r²SCAN", "starting_structure": "a calculated one from the Alexandria database"}, "ground_state": {"method": "r²SCAN", "program": "dft", "energy_above_hull_meV_per_atom": 95, "magnetic_order": "antiferromagnetic"}, "notes_on_the_results": {"notes": ["In the calculated order, spins are parallel out to 5.42 Å, and opposed in all of the Pd–Pd pairs at 5.57 Å and in none at 5.63 Å. The real crystal's pattern can be another.", "It isn't an altermagnet, since a translation takes one spin's atoms to the other's, which makes the two spins' bands the same at every k-point. None of the orders that were searched is one."]}}